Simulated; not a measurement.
{"formula": "MgMnF6", "space_group": "R-3", "property": "magnetic ordering temperature, exchange couplings and magnons", "method": {"name": "r²SCAN+U (U = 1.7 eV on Mn) fit to collinear orders' energies, with a classical Monte Carlo", "program": "The DFT code and UppASD 6.0.2", "known_error": "On oxides and fluorides with a U it was mostly too low, and came within a quarter of the measured ordering temperature for 7 of 9 in our first test but only 1 of 11 in a second, where it gave 0.1 to 2 times the measured one, and it was far too high for a ferromagnetic iodide."}, "notes": ["These values belong to the calculated collinear order, which may well not be the real one, and another order would have others.", "The couplings are from the energies of collinear orders, with the relaxed crystal held. 20 runs were made, in cells of up to 32 atoms. The k-meshes have 24 to 60 points.", "The Curie–Weiss temperature is much rougher than an ordering temperature, and can have the wrong sign where couplings compete.", "A coupling's neighbours are the number of such pairs that an atom of its first site has, on average.", "With the same couplings, quantum spins S would have mean-field and Curie–Weiss temperatures (S + 1)/S times as large as these classical ones.", "With a U the couplings and magnons may still be too strong. Classical spins order too low, which can hide that in the temperature.", "The remaining notes are on the crystal's structure and ground state.", "In our tests on five chlorides and bromides, the gap in r²SCAN with a U was up to 1.5 eV too narrow. We have tested no fluoride, whose gap may be several eV too narrow.", "r²SCAN+U can choose the wrong magnetic order, or give one to a crystal that really has none."], "caution": "The crystal's structure or ground state is in some doubt; see the notes after the results.", "structure": {"cell": {"a": 4.965, "c": 13.161}, "sites": [["Mg", "3a", 0, 0, 0], ["Mn", "3b", 0, 0, 0.5], ["F", "18f", 0.0182, 0.3919, 0.2462]], "relaxed_in": "r²SCAN+U (U = 1.7 eV on Mn)", "starting_structure": "a calculated one from the Materials Project"}, "values": {"curie_temperature_K": 1.9, "mean_field_temperature_K": 2.4, "curie_weiss_temperature_K": 2.4, "model_keeps_the_order": true, "magnon_bandwidth_meV": 0.62, "spin_wave_stiffness_meV_Å2": 1.8, "exchange_stiffness_pJ_per_m": 0.02, "mean_spins_with_what_they_induce_μB": {"Mn": 3.0}, "chief_couplings": [{"pair": "Mn–Mn", "distance_Å": 4.97, "neighbours": 6, "J_meV": 0.03}, {"pair": "Mn–Mn", "distance_Å": 5.24, "neighbours": 6, "J_meV": 0.07}, {"pair": "Mn–Mn", "distance_Å": 7.22, "neighbours": 6, "J_meV": 0.0}]}, "ground_state": {"method": "r²SCAN+U", "program": "dft", "energy_above_hull_meV_per_atom": 0, "magnetic_order": "ferromagnetic", "kind_of_order_is_decided_in_this_method": false}, "notes_on_the_results": {"notes": ["They are fitted to E = −Σ J e·e over pairs of unit vectors, so a positive J favours parallel spins. There are 7 couplings, out to 9.2 Å, which take in those of longer bonds. Of the couplings, 4 are too small to tell from none, and taken as none. The fit misses the energies by 0.00 meV per spin, where those energies span 0.47 meV per spin.", "All of one atom's couplings add up to: Mn +0.62 meV.", "In the model this order is stable against every small turn, so no spiral, canting or other order lies lower.", "The magnons are from linear spin-wave theory without anisotropy. Their stiffness is the geometric mean of three principal values that run from 1.3 to 3.0 meV Å².", "The remaining notes are on the crystal's structure and ground state.", "The magnetic order is undecided, since the lowest states are too close to rank with confidence.", "The gap depends on the order: in r²SCAN+U and on the same k-points, another state, with opposed spins and no net moment, has a gap that is 0.13 eV wider."]}, "run_times": {"this_property": ["r²SCAN+U single point, 4 runs (spin-polarised): from 11 s (16 atoms, 50 k-points) to 14 s (32 atoms, 25 k-points) on 4 vCPUs (AMD EPYC), summing to 49 s.", "r²SCAN+U single point, 16 runs (spin-polarised): from 7 s (16 atoms, 60 k-points) to 24 s (32 atoms, 36 k-points) on 16 vCPUs (AMD EPYC), summing to 2.9 min.", "UppASD, classical Heisenberg Monte Carlo temperature scan with the model's ground state and spin waves (1 spin and 9 couplings per cell, supercells of some thousands of spins): 25 s on 16 vCPUs (AMD EPYC).", "Together these used 57 vCPU-minutes."]}}